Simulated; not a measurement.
{"formula": "InTa7O19", "space_group": "P-6c2", "property": "electronic permittivity and Born charges", "method": {"name": "HSE06 perturbation theory, with the ions held, on the structure from r²SCAN", "program": "dft", "known_error": "In our tests of HSE06 on 19 crystals without moments, the electronic permittivity was typically 2% from the measured one, and at worst 35% too low."}, "notes": ["The indices and the reflectance, at normal incidence, hold well below the gap and above the vibrations, and the polarisability is by Clausius and Mossotti's relation. A single permittivity is a mean over directions, and the single index and the reflectance follow from the mean electronic permittivity. The principal indices are listed lowest first, and the birefringence is their spread.", "Tensors have x along a and y in the plane of a and b, and a Born tensor is that of the atom at its site's listed position, with a row for each direction of the field. An element's sites are numbered in the structure's order.", "The structure's stability wasn't tested in HSE06.", "The values leave out spin–orbit coupling.", "The remaining notes are on the crystal's structure and ground state.", "The gap in r²SCAN is typically 20 to 30% too narrow, by our tests."], "values": {"electronic_permittivity": 4.79, "refractive_index": 2.19, "principal_refractive_indices": [2.184, 2.184, 2.202], "birefringence": 0.018, "reflectance_below_the_gap": 0.139, "electronic_polarisability_Å3_per_formula_unit": 44.3, "electronic_permittivity_tensor": [[4.77, 0, 0], [0, 4.77, 0], [0, 0, 4.85]], "born_charges_e": [{"site": "In", "mean": 4.01, "tensor": [[3.89, 0, 0], [0, 3.89, 0], [0, 0, 4.26]]}, {"site": "Ta1", "mean": 6.99, "tensor": [[6.36, 0, 0], [0, 6.36, 0], [0, 0, 8.26]]}, {"site": "Ta2", "mean": 7.17, "tensor": [[6.72, 0.14, -0.48], [0.14, 7.48, -0.2], [0.08, -0.35, 7.3]]}, {"site": "O1", "mean": -2.86, "tensor": [[-3.46, 0.16, 0], [-0.16, -3.46, 0], [0, 0, -1.66]]}, {"site": "O2", "mean": -2.85, "tensor": [[-3.59, -0.27, 0], [0.27, -3.59, 0], [0, 0, -1.37]]}, {"site": "O3", "mean": -2.81, "tensor": [[-1.11, -0.05, 0], [0.01, -1.26, 0], [0, 0, -6.06]]}, {"site": "O4", "mean": -2.86, "tensor": [[-1.25, -0.35, 0.7], [-0.31, -3.06, 0.81], [0.81, 1.0, -4.28]]}, {"site": "O5", "mean": -2.83, "tensor": [[-4.38, 1.31, -0.05], [1.39, -3.04, -0.03], [0.04, -0.1, -1.06]]}]}, "structure": {"cell": {"a": 6.19, "c": 20.011}, "sites": [["In", "2a", 0, 0, 0], ["Ta", "2c", "1/3", "2/3", 0], ["Ta", "12l", 0.0268, 0.3324, 0.1558], ["O", "4g", 0, 0, 0.1369], ["O", "4h", "1/3", "2/3", 0.1622], ["O", "6k", 0.0493, 0.301, 0.25], ["O", "12l", 0.0987, 0.3678, 0.0553], ["O", "12l", 0.4213, 0.0876, 0.6529]], "relaxed_in": "r²SCAN", "starting_structure": "a calculated one from the Materials Project"}, "ground_state": {"method": "r²SCAN", "program": "dft", "energy_above_hull_meV_per_atom": 32, "magnetic_order": "none"}, "run_times": {"this_property": ["HSE06 single point (54 atoms, 9 k-points): 70 s on 16 vCPUs (Intel Xeon).", "HSE06 DFPT permittivity and Born charges with their ground state (54 atoms, 9 k-points, further k-points of its own for the field's response): 3.9 min on 32 vCPUs (Intel Xeon).", "Together these used 2.4 vCPU-hours."]}}